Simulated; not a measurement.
{"formula": "Sr3CrTi2O9", "space_group": "C2/m", "property": "Bader charges", "method": {"name": "r²SCAN+U (U = 1 eV on Cr and 1.4 eV on Ti), with Bader's analysis of the density", "program": "our DFT code", "known_error": "In our tests on over 100 crystals, our DFT code's and VASP's mean charges of an element differed by 0.01 e in the median, and by about 0.3 e at most, in perchlorates, where our DFT code's match a calculation with all the electrons."}, "notes": ["Sites are numbered by element in the order of the structure's list, and are given only where an element's atoms differ by 0.05 e or more.", "A Bader charge is not an oxidation state: in a salt it's usually smaller, and in an alloy it also counts how the atoms share the space.", "Our own script averages the atoms' charges, and gives any maximum of the density on a bond between two like atoms of a non-metal or metalloid to those atoms.", "The remaining notes are on the crystal's structure and ground state.", "r²SCAN+U can choose the wrong magnetic order, or give one to a crystal that really has none.", "With a U, an order of the d orbitals can distort a crystal far more than it really does."], "values": {"mean_charges_e": {"Sr": 1.63, "Cr": 2.1, "Ti": 2.37, "O": -1.3}, "charges_of_unlike_sites_e": {"O1": -1.34, "O2": -1.32, "O3": -1.31, "O4": -1.28}, "mean_basin_volumes_Å3": {"Sr": 15.3, "Cr": 6.6, "Ti": 6.6, "O": 12.2}}, "structure": {"cell": {"a": 9.539, "b": 5.468, "c": 6.722, "beta": 90.55}, "sites": [["Sr", "2a", 0, 0, 0], ["Sr", "4i", 0.3333, 0, 0.665], ["Cr", "2c", 0, 0, 0.5], ["Ti", "4i", 0.3323, 0, 0.1692], ["O", "2b", 0, 0.5, 0], ["O", "4e", 0.25, 0.25, 0], ["O", "4i", 0.1693, 0, 0.3355], ["O", "8j", 0.0796, 0.2449, 0.6638]], "relaxed_in": "r²SCAN+U (U = 1 eV on Cr and 1.4 eV on Ti)", "starting_structure": "a calculated one from the Alexandria database"}, "ground_state": {"method": "r²SCAN+U", "program": "our DFT code", "energy_above_hull_meV_per_atom": 10, "magnetic_order": "antiferromagnetic"}, "notes_on_the_results": {"notes": ["The remaining notes are on the crystal's structure and ground state.", "The crystal's relaxation began in space group P-3m1 with 15 atoms in the primitive cell, and didn't keep that symmetry.", "In our tests on oxides of tetravalent or pentavalent Cr, so narrow a gap in r²SCAN with a U was typically a quarter of HSE06's. So it may be several times too narrow, though the only one that we could set against measurement was too wide."]}, "run_times": {"this_property": ["Our DFT code, r²SCAN+U single point with Bader charges (30 atoms, 128 k-points, spin-polarised): 85 s on 16 vCPUs (AMD EPYC)."]}}